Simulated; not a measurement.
{"formula": "Na3Tl3CoO8", "space_group": "R-3m", "property": "electric field gradients and quadrupole couplings", "method": {"name": "r²SCAN", "program": "dft", "known_error": "In our tests on 74 crystals, none a known magnet or with a U, 83 quadrupole couplings lay typically 10% from the measured ones, but small ones can be far off, and in four salts with nearly degenerate d orbitals Fe's Mössbauer splittings were mostly 1.6 to 3 times too large."}, "notes": ["The gradients are for atoms at rest. Vzz is the tensor's principal value of largest size. A coupling is the size of eQVzz/h, for the isotope's tabulated quadrupole moment Q (Stone, IAEA, INDC(NDS)-0833, 2021). A site's number counts its element's sites in the structure's order.", "Spin–orbit coupling is left out, which can move the gradients at and beside Tl. In our tests it moved some heavy elements' by next to nothing, and Bi's in Bi₂Se₃ by over half.", "We haven't compared a gradient at Tl with measurement, so the known error doesn't cover it.", "The gradients are those of the magnetic state, whose order, uneven filling of the orbitals or slight distortion can give a site a gradient or an asymmetry that the structure's symmetry forbids. Where it makes a site's atoms differ, the largest is given. An NQR line leaves out the hyperfine field of that order, which would split it.", "The remaining notes are on the crystal's structure and ground state.", "r²SCAN can choose the wrong magnetic order, or give one to a crystal that really has none."], "caution": "Some of these results are doubtful; see the notes after them.", "structure": {"cell": {"a": 6.53, "c": 16.323}, "sites": [["Na", "9d", 0.5, 0, 0.5], ["Tl", "9e", 0.5, 0, 0], ["Co", "3a", 0, 0, 0], ["O", "6c", 0, 0, 0.2566], ["O", "18h", 0.1403, 0.8597, 0.065]], "relaxed_in": "r²SCAN", "starting_structure": "a calculated one from the Alexandria database"}, "values": {"sites": {"Na": {"Vzz_1e21_V_per_m2": -0.9, "asymmetry": 0.89, "Vzz_axis": "at 82° to its shortest bond (to O)", "isotope": "23Na", "quadrupole_coupling_size_MHz": 2.27, "highest_NQR_line_MHz": 1.28}, "Tl": {"Vzz_1e21_V_per_m2": 23.0, "asymmetry": 0.26}, "Co": {"Vzz_1e21_V_per_m2": 12.7, "asymmetry": 0.0, "isotope": "59Co", "quadrupole_coupling_size_MHz": 129, "highest_NQR_line_MHz": 27.6}, "O1": {"Vzz_1e21_V_per_m2": -0.63, "asymmetry": 0.0, "isotope": "17O", "quadrupole_coupling_size_MHz": 0.387, "highest_NQR_line_MHz": 0.116}, "O2": {"Vzz_1e21_V_per_m2": 7.41, "asymmetry": 0.26, "isotope": "17O", "quadrupole_coupling_size_MHz": 4.59, "highest_NQR_line_MHz": 1.36}}}, "ground_state": {"method": "r²SCAN", "program": "dft", "energy_above_hull_meV_per_atom": 56, "magnetic_order": "ferromagnetic", "kind_of_order_is_decided_in_this_method": false}, "notes_on_the_results": {"notes": ["Where the asymmetry is near 1, Vzz's sign and axis say little.", "The remaining notes are on the crystal's structure and ground state.", "The magnetic order is undecided, since the lowest states are too close to rank with confidence.", "Without a U, the gap in r²SCAN of a compound with moments on an open d shell can be several times too narrow."]}, "run_times": {"this_property": ["r²SCAN single point with electric field gradients (15 atoms, 6×6×6 k-mesh, spin-polarised): 64 s on 4 vCPUs (Intel Xeon)."]}}